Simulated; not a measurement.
{"formula": "HfPt8Cu2", "space_group": "C2/m", "property": "optical response and colour of a metal", "method": {"name": "r²SCAN", "program": "dft", "known_error": "In our tests on 21 metals, its reflectance near 633 nm missed the measured one by 4 percentage points in the median, but by 19 to 28 in copper, TiN and AuAl₂, and in an earlier test by 38 in VN."}, "notes": ["The spectrum is that of independent particles, without local fields or spin–orbit coupling. The free electrons' damping isn't calculated, but taken as 0.1 eV. The transitions between bands are smeared by 0.1 eV, and their lifetimes, which would smooth peaks and dips, are left out.", "A reflectance is a flat surface's at normal incidence, and the colour is that of its mirror reflection in daylight. They and ε are means over polarisations. The film is free-standing and has that mean ε, and the sunlight is AM1.5G. The sphere is far smaller than the wavelength, and a value for a range is a mean over photon energy.", "The lowest plasmon is taken as the first energy at which ε₁ rises through zero with an ε₂ under 2, or under 5 if that zero is sharp."], "structure": {"cell": {"a": 14.079, "b": 3.942, "c": 6.232, "beta": 106.59}, "sites": [["Hf", "2a", 0, 0, 0], ["Pt", "4i", 0.0972, 0, 0.4543], ["Pt", "4i", 0.1834, 0, 0.9193], ["Pt", "4i", 0.3612, 0, 0.8098], ["Pt", "4i", 0.4521, 0, 0.2765], ["Cu", "4i", 0.274, 0, 0.3652]], "relaxed_in": "r²SCAN", "starting_structure": "a calculated one from the Alexandria database"}, "values": {"unscreened_plasma_energy_of_free_electrons_eV": 2.97, "least_unscreened_plasma_energy_over_polarisations_eV": 2.82, "polarisation_of_plasmon_and_onset": "none, as they are those of the mean ε", "lowest_plasmon_eV": null, "interband_onset_eV": null, "reflectance_percent": {"450 nm": 57, "550 nm": 64, "633 nm": 67, "650 nm": 68}, "permittivity_at_633_nm": {"ε1": -12, "ε2": 26}, "interband_ε2": {"0.5 eV": 109, "0.75 eV": 72, "1 eV": 62, "1.25 eV": 57, "1.5 eV": 46, "2 eV": 25, "3 eV": 14, "5 eV": 7.2}, "plasmonic_quality_−ε1/ε2_at_633_nm": 0.46, "colour_CIELAB": {"L*": 84, "a*": 0, "b*": 6, "C*": 6}, "sunlight_absorbed_by_an_opaque_piece_percent": 33, "daylight_through_a_10_nm_film_percent": 19, "width_of_hyperbolic_range_eV": 0.0, "absorption_of_a_small_sphere_in_water_um2_per_um3": {"400 to 700 nm": 14, "700 to 1350 nm": 2.9}, "mean_interband_ε2_from_800_to_2500_nm": 65}, "ground_state": {"method": "r²SCAN", "program": "dft", "energy_above_hull_meV_per_atom": 59, "magnetic_order": "none"}, "notes_on_the_results": {"notes": ["The free electrons' plasma energy is 2.97 eV (3.1 along b, 3.0 at 18° from a and 2.8 at 35° from c). The mean ε₁ first rises through zero at 0.85 eV, but with an ε₂ of 68 that is too damped to count as a plasmon. The mean ε has no plasmon up to 24 eV.", "The mean ε₂ of the transitions between bands is already over 1 at 0.3 eV, the lowest energy that is looked at, so no onset is given.", "At 633 nm, depending on the polarisation, the reflectance runs from 65 to 69%, a contrast of 4 points.", "The absorption of a small sphere of it in water has no strong, clear peak between 0.5 and 5 eV, but rises to 72 μm² per μm³ by 5 eV. The sphere's plasmon needs ε₁ near −3.5 and a small ε₂.", "From 0.69 eV to 1.28 eV, ε₁ is negative for one polarisation and positive for another, and that is the widest of several such stretches. But to count as hyperbolic it has to be larger in size than ε₂ in both, and no such range is 0.05 eV wide. Within that stretch it comes nearest at 0.92 eV, where ε is −8.3 + 66i at 9° from a and 7.0 + 63i along b."]}, "run_times": {"this_property": ["r²SCAN single point with independent-particle optics (11 atoms, 392 k-points, 196-point k-mesh for the optics, 201 bands, k·p interpolation between the k-points): 57 s on 16 vCPUs (AMD EPYC)."]}}